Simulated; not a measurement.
{"formula": "Fe3Co3Ni2", "space_group": "Immm", "property": "magnetic ground state among collinear orders", "method": {"name": "r²SCAN", "program": "dft", "known_error": "On metals of V to Ni other than oxides and halides in our tests, it told rightly whether a magnet has a net moment or is an antiferromagnet in 82 of 96, made strong magnets' net moments 14% too large on average, and gave moments to 13 of 22 that have no magnetic order. Its competing phases and elements may have used any of our builds. Put on one zero, their energies agreed within 0.13 meV per atom in nine of ten, but about one magnetic run in fifty ended in another state."}, "notes": ["The moments are spins alone, and a site's is that within a sphere whose radius is about 0.4 of its atom's shortest bond.", "A label such as Fe1 counts that element's sites, in the structure's order.", "Moments that are too large can reverse the polarisation's sign, as they do in iron.", "r²SCAN puts the magnetic metals Cr, Fe and Co too low in energy beside many of their compounds, so one that has been made can seem unstable, most of all where that element is among its competing phases.", "In our tests r²SCAN made most magnetic metals' net moments too large, a few by over half. A weak moment can be several times too large, and even a large one may not be real."], "caution": "Some of these results are doubtful; see the notes after them.", "structure": {"cell": {"a": 2.901, "b": 3.95, "c": 15.655}, "sites": [["Fe", "2a", 0, 0, 0], ["Fe", "4j", 0.5, 0, 0.3724], ["Co", "2c", 0.5, 0.5, 0], ["Co", "4j", 0.5, 0, 0.126], ["Ni", "4i", 0, 0, 0.2509]], "relaxed_in": "r²SCAN", "starting_structure": "a calculated one from the Alexandria database"}, "values": {"magnetic_order": "ferromagnetic", "kind_of_order_is_decided_in_this_method": true, "net_moment_μB_per_formula_unit": 15.6, "magnetisation_T": 2.03, "site_moments_μB": {"Fe1": 3.05, "Fe2": 3.06, "Co1": 1.92, "Co2": 1.93, "Ni": 0.76}, "spin_polarisation_at_fermi_level_percent": -38, "list_of_orders": [{"order": "parallel spins", "energy_meV_per_magnetic_atom": 0}, {"order": "spins opposed in none of the Co1–Fe1 pairs at 2.45 Å, none of the Co2–Fe1 pairs at 2.45 Å and all of the Co2–Fe2 pairs at 3.85 Å", "energy_meV_per_magnetic_atom": 57}, {"order": "spins opposed in half of the Co1–Fe1 pairs at 2.45 Å, none of the Co2–Fe1 pairs at 2.45 Å and none of the Co2–Fe2 pairs at 3.85 Å", "energy_meV_per_magnetic_atom": 195}, {"order": "spins opposed in all of the Co1–Fe1 pairs at 2.45 Å, all of the Co2–Fe1 pairs at 2.45 Å and none of the Co2–Fe2 pairs at 3.85 Å", "energy_meV_per_magnetic_atom": 242}]}, "ground_state": {"method": "r²SCAN", "program": "dft", "energy_above_hull_meV_per_atom": 38}, "notes_on_the_results": {"notes": ["By their coarse meshes of k-points, the list's energies can be several meV off.", "The polarisation is averaged over about 0.1 eV, and is negative since it favours the minority spin.", "This is the lowest state found from 24 collinear starts. The list's distances and energies, per Fe or Co or Ni atom, are from rougher runs with fewer k-points, on the structure relaxed from parallel spins. With the two compared states relaxed and with the full k-points, the best other state lies 55 meV per Fe or Co or Ni atom higher. The list leaves out further states, from +266 up."]}}